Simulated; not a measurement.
{"material": "amorphous SiO₂/largely crystalline HfO₂ with an oxide layer of 50% Li and 50% Mg", "family": "dipole layers between amorphous silica and largely crystalline hafnia", "design": {"dopant": "Li", "codopant": "Mg", "share": 50}, "added_cations_1e14_per_cm2": {"Li": 3.63, "Mg": 3.63}, "method": "Learned potentials made this structure. NEP89 quenched the two films, and PET-MAD relaxed them, and then, with every mass set to 25 u, melted the middle of the stack at 5000 K, held it at 3200 K for 4.5 ps, cooled it to 1400 K in 9 ps and then to 100 K, and relaxed it. r²SCAN at 500 eV (PAW, Γ point, dipole correction) then relaxed it for up to 12 steps, towards 0.12 eV/Å. Atoms tagged 0 stayed where the potentials put them, and those tagged 2 moved as one body. The undoped stacks' and crystalline oxides' values were calculated beforehand in the DFT code, with the same PAW files. A threshold shift is the vacuum step of a blank, which is the same stack with a layer of HfO₂, less this stack's.", "check_against_measurements": "This method missed its check: for six elements, differences between mean shifts were 0.32 V off, where 0.25 was allowed and predicting no change gives 0.44. That supports a large change's direction, and not its size. The other quantities are unchecked. No measured shift was compared for Li.", "limits": "There is no silicon channel, gate metal or fixed charge, and the layer was put at the interface by hand. The potentials have no explicit long-range electrostatics. PET-MAD's energies favour large dipoles more than r²SCAN's do, so it probably exaggerates differences between layers. The slab's free faces can set its gap. The melt's height is fixed by an assumed volume for each oxide, which the added thickness mostly repeats.", "note": "This is one small glass. Its step scatters from glass to glass by 0.6 to 1.2 V, depending on the layer, so only the mean of many is a prediction. A state's shares are as the DFT code divides it among the atoms, and another division would give other shares.", "zero_of_the_shifts": "The blank only adds HfO₂ to HfO₂, which should shift nothing, yet its vacuum step lies 0.26 ± 0.05 V from that of the stack with no layer, for an unknown cause. So the zero of these shifts is unsure by about that much, and those from the blank were mostly more negative than the measured ones.", "threshold_shift_of_all_cells_V": {"mean": -0.678, "standard_error": 0.085, "cells": 128, "mean_from_the_stack_with_no_layer": -0.414}, "r2SCAN": {"vacuum_step_hafnia_less_silica_eV": -0.348, "slab_gap_eV": 4.023, "highest_filled_state_shares": {"Si": 0.02, "O": 0.96, "Hf": 0.0, "Mg": 0.02, "Li": 0.0}, "lowest_empty_state_shares": {"Si": 0.3, "O": 0.65, "Hf": 0.0, "Mg": 0.02, "Li": 0.03}, "threshold_shift_V": -1.674, "largest_force_left_eV_per_angstrom": 0.107, "dopants": {"Li": {"effective_coordination_number": 2.72, "oxygen_bond_angstrom": 1.911, "share_of_its_oxygens_on_Si": 0.83, "share_of_its_oxygens_on_Hf": 0.33}, "Mg": {"effective_coordination_number": 3.58, "oxygen_bond_angstrom": 1.954, "share_of_its_oxygens_on_Si": 0.86, "share_of_its_oxygens_on_Hf": 0.36}}, "Si_O_Si_bridges": 40, "oxygens_on_one_Si": 16, "O_O_bonds": 0}, "structure_from_the_learned_potentials": {"cell_angstrom": [10.5, 10.5, 28.0], "elements": "Si O Si O Si O Si Si O O O Si O Si O O O Si O O O O Si O Si O O O O Si O O O O O O Si Si Si Si Si O O O O O Si O O O O O O O O O Si O O O Si Si O O O Si O Si O O Si Si O O Hf Hf O O Hf O Hf O O O O Hf Hf O Hf O Hf O O Hf O O O O O Hf O Hf O O O O Hf O O O O Hf O O Hf O O Hf Hf O O Hf O Hf Hf O Hf O O O Hf O O O Hf O O O O O O Hf Hf O Mg Mg Li O O Li Li O Li O O Mg O Mg", "tags": "01010000111111011111110110011001001011101000011110000010000101001101001012122112212112211222111221112121111122121111221112221212122122122212122211111111111111", "positions_angstrom": [[3.743, 9.258, 7.465], [4.998, 1.484, 14.041], [0.996, 9.025, 6.624], [4.484, 2.005, 11.391], [5.669, 6.847, 7.632], [3.729, 0.395, 7.679], [1.188, 6.043, 6.304], [9.689, 3.949, 6.073], [9.291, 9.172, 12.462], [10.269, 6.634, 12.028], [5.802, 6.43, 13.465], [8.694, 1.45, 9.533], [2.045, 5.068, 11.732], [1.371, 3.731, 11.004], [6.398, 7.084, 9.057], [9.494, 6.599, 17.014], [1.512, 6.557, 16.369], [8.783, 6.062, 12.393], [0.241, 4.475, 10.045], [9.097, 0.388, 10.676], [1.906, 6.861, 13.525], [0.817, 2.776, 12.098], [3.985, 4.706, 6.426], [6.569, 3.141, 12.453], [5.597, 1.701, 12.567], [5.349, 4.508, 5.5], [6.988, 3.467, 7.334], [8.477, 2.753, 10.502], [6.56, 0.505, 12.152], [10.188, 5.199, 8.739], [9.614, 4.097, 7.7], [0.745, 9.371, 10.633], [8.946, 6.193, 9.023], [3.477, 3.138, 6.664], [1.94, 7.251, 10.569], [4.702, 2.614, 8.746], [1.854, 5.766, 14.925], [6.896, 6.427, 14.642], [4.185, 3.103, 10.234], [4.295, 1.884, 7.361], [8.168, 3.041, 12.098], [2.595, 9.152, 6.316], [4.532, 5.652, 7.676], [8.241, 4.316, 5.368], [0.747, 9.041, 8.235], [2.535, 3.186, 10.016], [1.386, 6.508, 11.987], [8.665, 8.508, 9.916], [8.832, 4.477, 12.449], [8.18, 1.117, 6.329], [0.695, 7.567, 5.957], [9.844, 1.242, 8.339], [0.072, 10.287, 6.136], [0.232, 5.026, 5.487], [0.144, 8.883, 15.148], [2.716, 5.594, 5.901], [6.854, 4.629, 6.182], [5.634, 1.477, 6.549], [7.288, 1.22, 8.74], [4.707, 4.564, 10.597], [9.772, 1.103, 6.687], [9.631, 9.372, 10.915], [5.046, 8.304, 7.129], [3.22, 8.6, 8.858], [7.682, 6.504, 11.287], [7.87, 7.104, 9.789], [6.85, 6.189, 6.692], [1.674, 8.582, 9.548], [0.929, 5.877, 7.915], [10.278, 2.436, 5.889], [1.047, 10.251, 15.096], [7.044, 1.832, 7.244], [4.157, 3.046, 17.037], [3.053, 3.115, 20.62], [5.471, 1.372, 17.444], [1.804, 6.607, 22.206], [5.907, 4.861, 22.63], [9.446, 4.799, 18.929], [2.821, 10.108, 18.448], [0.657, 4.858, 22.632], [1.804, 3.109, 22.206], [1.343, 3.093, 17.043], [8.302, 3.108, 20.62], [6.913, 1.351, 18.889], [6.619, 10.248, 16.936], [9.716, 8.357, 21.102], [7.054, 3.109, 22.206], [6.721, 5.002, 15.436], [2.767, 3.142, 18.51], [0.66, 8.358, 22.626], [4.466, 8.361, 21.102], [5.581, 10.111, 20.816], [9.323, 3.172, 16.858], [5.395, 4.679, 17.0], [4.094, 10.393, 16.877], [0.659, 1.359, 22.629], [8.301, 6.612, 20.619], [1.662, 1.3, 18.734], [4.181, 4.819, 18.94], [5.418, 8.524, 16.824], [3.1, 4.862, 22.578], [8.136, 6.63, 18.537], [0.33, 6.606, 20.816], [1.68, 5.038, 18.536], [4.189, 8.465, 18.855], [1.455, 10.198, 16.765], [7.961, 10.042, 18.512], [6.931, 8.223, 18.464], [0.332, 3.109, 20.816], [3.05, 10.108, 20.618], [9.457, 10.106, 17.212], [9.717, 4.857, 21.103], [4.553, 6.577, 17.101], [4.494, 8.591, 15.078], [0.161, 1.422, 17.304], [1.697, 8.27, 18.433], [8.351, 1.363, 22.578], [1.803, 10.108, 22.203], [0.115, 8.353, 17.156], [2.234, 10.298, 14.095], [6.675, 2.918, 16.919], [9.717, 1.36, 21.102], [5.908, 1.359, 22.631], [7.052, 6.61, 22.205], [8.05, 3.118, 18.488], [3.101, 8.359, 22.576], [3.02, 6.626, 18.454], [3.101, 1.361, 22.571], [4.172, 1.349, 19.013], [8.348, 4.86, 22.574], [4.466, 4.86, 21.103], [6.901, 5.001, 18.359], [8.352, 8.36, 22.578], [8.301, 10.111, 20.621], [0.193, 4.81, 17.136], [5.58, 3.11, 20.817], [3.051, 6.61, 20.619], [5.909, 8.362, 22.629], [9.429, 1.515, 18.947], [0.328, 10.108, 20.816], [9.454, 8.31, 18.981], [4.469, 1.359, 21.1], [7.055, 10.11, 22.207], [5.58, 6.611, 20.815], [4.111, 6.975, 14.16], [0.181, 2.721, 13.883], [9.575, 8.148, 13.923], [0.207, 1.172, 15.166], [0.627, 4.677, 14.912], [5.703, 4.978, 12.097], [3.422, 5.72, 10.049], [8.391, 6.597, 13.876], [7.706, 3.345, 15.395], [6.9, 7.541, 15.811], [8.844, 2.087, 13.222], [8.303, 0.297, 12.717], [3.379, 5.334, 14.952], [4.022, 10.445, 14.668]]}, "structure_after_r2SCAN": {"cell_angstrom": [10.5, 10.5, 28.0], "elements": "Si O Si O Si O Si Si O O O Si O Si O O O Si O O O O Si O Si O O O O Si O O O O O O Si Si Si Si Si O O O O O Si O O O O O O O O O Si O O O Si Si O O O Si O Si O O Si Si O O Hf Hf O O Hf O Hf O O O O Hf Hf O Hf O Hf O O Hf O O O O O Hf O Hf O O O O Hf O O O O Hf O O Hf O O Hf Hf O O Hf O Hf Hf O Hf O O O Hf O O O Hf O O O O O O Hf Hf O Mg Mg Li O O Li Li O Li O O Mg O Mg", "tags": "01010000111111011111110110011001001011101000011110000010000101001101001012122112212112211222111221112121111122121111221112221212122122122212122211111111111111", "positions_angstrom": [[3.743, 9.258, 7.465], [5.101, 1.693, 14.02], [0.996, 9.025, 6.624], [4.425, 2.211, 11.419], [5.669, 6.847, 7.632], [3.729, 0.395, 7.679], [1.188, 6.043, 6.304], [9.689, 3.949, 6.073], [9.13, 9.189, 12.391], [10.33, 6.709, 11.926], [5.891, 6.738, 13.136], [8.696, 1.47, 9.516], [1.98, 4.993, 11.746], [1.365, 3.699, 10.921], [6.398, 7.084, 9.057], [9.535, 6.792, 16.486], [1.654, 6.637, 16.008], [8.876, 6.066, 12.281], [0.226, 4.496, 10.038], [9.121, 0.432, 10.657], [2.098, 6.959, 13.279], [0.786, 2.642, 11.895], [3.985, 4.706, 6.426], [6.577, 3.359, 12.315], [5.619, 1.934, 12.509], [5.349, 4.508, 5.5], [6.988, 3.467, 7.334], [8.478, 2.813, 10.414], [6.557, 0.736, 12.042], [10.188, 5.199, 8.739], [9.614, 4.097, 7.7], [0.701, 9.278, 10.642], [8.946, 6.193, 9.023], [3.477, 3.138, 6.664], [1.97, 7.174, 10.422], [4.702, 2.614, 8.746], [2.014, 5.821, 14.608], [6.916, 6.566, 14.357], [4.17, 3.223, 10.177], [4.295, 1.884, 7.361], [8.165, 3.114, 11.993], [2.595, 9.152, 6.316], [4.532, 5.652, 7.676], [8.241, 4.316, 5.368], [0.747, 9.041, 8.235], [2.538, 3.274, 9.89], [1.438, 6.49, 11.845], [8.619, 8.553, 9.848], [8.985, 4.483, 12.352], [8.18, 1.117, 6.329], [0.695, 7.567, 5.957], [9.844, 1.242, 8.339], [0.072, 10.287, 6.136], [0.232, 5.026, 5.487], [0.264, 8.977, 14.693], [2.716, 5.594, 5.901], [6.854, 4.629, 6.182], [5.634, 1.477, 6.549], [7.288, 1.22, 8.74], [4.691, 4.701, 10.447], [9.772, 1.103, 6.687], [9.576, 9.397, 10.884], [5.046, 8.304, 7.129], [3.22, 8.6, 8.858], [7.723, 6.452, 11.213], [7.876, 7.125, 9.752], [6.85, 6.189, 6.692], [1.665, 8.565, 9.532], [0.929, 5.877, 7.915], [10.278, 2.436, 5.889], [1.113, 10.37, 14.622], [7.044, 1.832, 7.244], [4.035, 3.185, 16.468], [2.937, 3.31, 20.05], [5.391, 1.55, 16.816], [1.688, 6.802, 21.637], [5.791, 5.057, 22.06], [9.315, 4.997, 18.362], [2.756, 10.303, 17.94], [0.542, 5.053, 22.063], [1.689, 3.304, 21.636], [1.264, 3.255, 16.513], [8.186, 3.304, 20.051], [6.79, 1.556, 18.304], [6.592, 10.42, 16.36], [9.6, 8.552, 20.532], [6.938, 3.305, 21.637], [6.629, 5.077, 14.912], [2.682, 3.292, 17.971], [0.544, 8.553, 22.057], [4.351, 8.556, 20.532], [5.465, 10.306, 20.247], [9.251, 3.345, 16.3], [5.214, 4.836, 16.39], [4.043, 10.499, 16.374], [0.543, 1.555, 22.06], [8.185, 6.808, 20.05], [1.546, 1.475, 18.236], [4.074, 4.973, 18.349], [5.368, 8.701, 16.478], [2.984, 5.058, 22.009], [7.988, 6.855, 17.882], [0.214, 6.801, 20.247], [1.566, 5.16, 18.103], [4.104, 8.651, 18.322], [1.442, 10.376, 16.294], [7.9, 10.292, 17.96], [6.831, 8.495, 18.068], [0.216, 3.305, 20.246], [2.935, 10.304, 20.049], [9.403, 10.289, 16.634], [9.601, 5.053, 20.534], [4.49, 6.784, 16.626], [4.678, 8.752, 14.621], [0.093, 1.584, 16.791], [1.623, 8.459, 17.972], [8.235, 1.558, 22.008], [1.687, 10.303, 21.634], [0.072, 8.566, 16.713], [2.32, 10.388, 13.638], [6.572, 3.113, 16.37], [9.601, 1.555, 20.533], [5.793, 1.555, 22.062], [6.937, 6.806, 21.636], [7.919, 3.337, 17.918], [2.985, 8.555, 22.007], [2.907, 6.778, 17.91], [2.985, 1.556, 22.002], [4.079, 1.533, 18.429], [8.232, 5.056, 22.005], [4.351, 5.056, 20.533], [6.799, 5.206, 17.763], [8.236, 8.555, 22.009], [8.185, 10.306, 20.051], [0.117, 4.977, 16.7], [5.464, 3.305, 20.248], [2.936, 6.805, 20.05], [5.794, 8.558, 22.059], [9.296, 1.675, 18.377], [0.212, 10.304, 20.247], [9.342, 8.52, 18.412], [4.353, 1.555, 20.531], [6.939, 10.305, 21.638], [5.464, 6.807, 20.245], [4.164, 7.149, 13.798], [0.135, 2.92, 13.653], [9.63, 8.108, 13.708], [0.238, 1.256, 14.677], [0.724, 4.841, 14.473], [5.804, 5.223, 11.846], [3.471, 5.816, 9.694], [8.46, 6.642, 13.725], [7.637, 3.426, 14.865], [6.966, 7.511, 15.688], [8.734, 2.181, 13.178], [8.229, 0.343, 12.784], [3.556, 5.387, 14.654], [4.076, 10.545, 14.281]]}, "run_times": ["melt and quench of 2 cells with the learned potential PET-MAD, 64 runs (158 atoms): 2,810 to 4,881 s each on 4 vCPUs (AMD EPYC, Intel Xeon).", "r²SCAN relaxation, 128 runs (158 atoms): 86 to 916 s each on 16 vCPUs (AMD EPYC, Intel Xeon).", "HSE06 single point, 4 runs (158 atoms): 367 to 1,049 s each on 16 vCPUs (AMD EPYC, Intel Xeon)."]}